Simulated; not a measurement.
{"formula": "HfNiRhCu", "space_group": "Pmmm", "property": "optical response and colour of a metal", "method": {"name": "r²SCAN", "program": "dft", "known_error": "In our tests on 21 metals, its reflectance near 633 nm missed the measured one by 4 percentage points in the median, but by 19 to 28 in copper, TiN and AuAl₂, and in an earlier test by 38 in VN."}, "notes": ["The spectrum is that of independent particles, without local fields or spin–orbit coupling. The free electrons' damping isn't calculated, but taken as 0.1 eV. The transitions between bands are smeared by 0.1 eV, and their lifetimes, which would smooth peaks and dips, are left out.", "A reflectance is a flat surface's at normal incidence, and the colour is that of its mirror reflection in daylight. They and ε are means over polarisations. The film is free-standing and has that mean ε, and the sunlight is AM1.5G. The sphere is far smaller than the wavelength, and a value for a range is a mean over photon energy.", "r²SCAN puts the filled d bands of Cu too high, so any transitions from them begin too low, in a true metal by some tenths of an eV.", "The lowest plasmon is taken as the first energy at which ε₁ rises through zero with an ε₂ under 2, or under 5 if that zero is sharp. The strongest peak of energy loss can lie far higher. Over 8 eV ε₁ often grazes zero, so the plasmon can be many eV wide, and another zero could have counted. Its energy hasn't been tested against measurement."], "values": {"unscreened_plasma_energy_of_free_electrons_eV": 2.78, "least_unscreened_plasma_energy_over_polarisations_eV": 2.6, "polarisation_of_plasmon_and_onset": "along b", "lowest_plasmon_eV": 15.43, "interband_onset_eV": null, "reflectance_percent": {"450 nm": 62, "550 nm": 63, "633 nm": 62, "650 nm": 62}, "permittivity_at_633_nm": {"ε1": 16, "ε2": 45}, "interband_ε2": {"0.5 eV": 4.1, "0.75 eV": 7.1, "1 eV": 14, "1.25 eV": 20, "1.5 eV": 32, "2 eV": 44, "3 eV": 23, "5 eV": 9.0}, "colour_CIELAB": {"L*": 83, "a*": -1, "b*": 1, "C*": 1}, "sunlight_absorbed_by_an_opaque_piece_percent": 42, "daylight_through_a_10_nm_film_percent": 10, "width_of_hyperbolic_range_eV": 0.0, "absorption_of_a_small_sphere_in_water_um2_per_um3": {"400 to 700 nm": 8.4, "700 to 1350 nm": 1.7}, "mean_interband_ε2_from_800_to_2500_nm": 15}, "structure": {"cell": {"a": 3.6, "b": 3.882, "c": 3.951}, "sites": [["Hf", "1a", 0, 0, 0], ["Ni", "1d", 0.5, 0, 0.5], ["Rh", "1f", 0.5, 0.5, 0], ["Cu", "1g", 0, 0.5, 0.5]], "relaxed_in": "r²SCAN", "starting_structure": "a calculated one from the Alexandria database"}, "ground_state": {"method": "r²SCAN", "program": "dft", "energy_above_hull_meV_per_atom": 8, "magnetic_order": "none"}, "notes_on_the_results": {"notes": ["The free electrons' plasma energy is 2.78 eV (2.6 along a, 3.0 along b and 2.7 along c). The plasmon is given for light polarised along b, where the crystal conducts best. That polarisation's ε₁ first rises through zero at 0.48 eV, but with an ε₂ of 11 that is too damped to count as a plasmon. The lowest zero that is sharp, or has little loss, is the plasmon at 15.43 eV.", "Up to 8 eV, the mean ε₂ of the transitions between bands has a local peak of 45 at 1.9 eV. For light polarised along b, the ε₂ of the transitions between bands is already over 1 at 0.3 eV, the lowest energy that is looked at, so no onset is given. A clear window, in which it stays under 1 just above the plasmon, is looked for only where the plasmon lies under 5 eV.", "At 633 nm, depending on the polarisation, it reflects 65% along a, 59% along b and 62% along c, a contrast of 6 points.", "The absorption of a small sphere of it in water has no strong, clear peak between 0.5 and 5 eV, but rises to 60 μm² per μm³ by 5 eV. The sphere's plasmon needs ε₁ near −3.5 and a small ε₂.", "From 2.20 eV to 2.70 eV, ε₁ is negative for one polarisation and positive for another, and that is the widest of several such stretches. But to count as hyperbolic it has to be larger in size than ε₂ in both, and no such range is 0.05 eV wide. Within that stretch it comes nearest at 2.34 eV, where ε is 3.3 + 43i along a, 6.1 + 34i along b and −5.7 + 32i along c."]}, "run_times": {"this_property": ["r²SCAN single point with independent-particle optics (4 atoms, 1,024 k-points, 74 bands, k·p interpolation between the k-points): 61 s on 4 vCPUs (AMD EPYC)."]}}